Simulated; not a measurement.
{"formula": "BaFePoO6", "space_group": "C2", "property": "electric field gradients and quadrupole couplings", "method": {"name": "r²SCAN+U (U = 2.5 eV on Fe)", "program": "dft", "known_error": "In our tests on 74 crystals, none a known magnet or with a U, 83 quadrupole couplings lay typically 10% from the measured ones, but small ones can be far off, and in four salts with nearly degenerate d orbitals Fe's Mössbauer splittings were mostly 1.6 to 3 times too large."}, "notes": ["The gradients are for atoms at rest. Vzz is the tensor's principal value of largest size. A coupling is the size of eQVzz/h, for the isotope's tabulated quadrupole moment Q (Stone, IAEA, INDC(NDS)-0833, 2021). A site's number counts its element's sites in the structure's order.", "Spin–orbit coupling is left out, which can move the gradients at and beside Po. In our tests it moved some heavy elements' by next to nothing, and Bi's in Bi₂Se₃ by over half.", "We haven't compared a gradient at Po with measurement, so the known error doesn't cover it.", "The gradients are those of the magnetic state, whose order, uneven filling of the orbitals or slight distortion can give a site a gradient or an asymmetry that the structure's symmetry forbids. Where it makes a site's atoms differ, the largest is given. An NQR line leaves out the hyperfine field of that order, which would split it.", "The remaining notes are on the crystal's structure and ground state.", "Nearly all the compounds of Po from which the hull is built are copies of like elements' compounds, so a missing competing phase is likelier than usual.", "In our tests on oxides, the gap in r²SCAN with a U missed measured ones by 0.5 eV on average, and was about as often too wide as too narrow.", "r²SCAN+U can choose the wrong magnetic order, or give one to a crystal that really has none."], "caution": "Some of these results are doubtful; see the notes after them.", "values": {"sites": {"Ba": {"Vzz_1e21_V_per_m2": -9.48, "asymmetry": 0.27, "isotope": "137Ba", "quadrupole_coupling_size_MHz": 54.1, "highest_NQR_line_MHz": 27.4}, "Fe": {"Vzz_1e21_V_per_m2": 0.59, "asymmetry": 0.17}, "Po": {"Vzz_1e21_V_per_m2": 15.9, "asymmetry": 0.91}, "O1": {"Vzz_1e21_V_per_m2": -9.29, "asymmetry": 0.95, "Vzz_axis": "at 88° to its shortest bond (to Fe)", "isotope": "17O", "quadrupole_coupling_size_MHz": 5.75, "highest_NQR_line_MHz": 1.53}, "O2": {"Vzz_1e21_V_per_m2": -9.46, "asymmetry": 0.95, "Vzz_axis": "at 90° to its shortest bond (to Fe)", "isotope": "17O", "quadrupole_coupling_size_MHz": 5.86, "highest_NQR_line_MHz": 1.56}, "O3": {"Vzz_1e21_V_per_m2": 12.4, "asymmetry": 0.33, "Vzz_axis": "towards a neighbouring Po", "isotope": "17O", "quadrupole_coupling_size_MHz": 7.65, "highest_NQR_line_MHz": 2.25}}}, "structure": {"cell": {"a": 5.447, "b": 8.987, "c": 5.795, "beta": 92.07}, "sites": [["Ba", "2a", 0, 0, 0], ["Fe", "2b", 0, 0.6759, 0.5], ["Po", "2b", 0, 0.3359, 0.5], ["O", "4c", 0.1133, 0.5205, 0.6909], ["O", "4c", 0.1832, 0.8135, 0.6839], ["O", "4c", 0.1971, 0.2026, 0.7128]], "relaxed_in": "r²SCAN+U (U = 2.5 eV on Fe)", "starting_structure": "a guess, made by putting other elements into another crystal's structure, with its cell estimated from like compounds, by learned potentials and a fit to DFT's volumes"}, "ground_state": {"method": "r²SCAN+U", "program": "dft", "energy_above_hull_meV_per_atom": 58, "magnetic_order": "ferromagnetic", "kind_of_order_is_decided_in_this_method": false}, "notes_on_the_results": {"notes": ["By Löwdin's projections, O1's p orbital along the axis of Vzz holds 1.82 electrons, and the two across it 1.56 each on average; O2's p orbital along the axis of Vzz holds 1.82 electrons, and the two across it 1.58 each on average; O3's p orbital along the axis of Vzz holds 1.44 electrons, and the two across it 1.78 each on average. These counts move charge from anions to cations, so they compare only between sites with like neighbours, and to about 0.03 electron. In our tests such counts followed large changes of a gradient, but not always those of about 10%.", "Where the asymmetry is near 1, Vzz's sign and axis say little.", "The remaining notes are on the crystal's structure and ground state.", "The crystal's relaxation began in space group P312 with 9 atoms in the primitive cell, and didn't keep that symmetry.", "The magnetic order is undecided, since the lowest states are too close to rank with confidence.", "The electrons with a U may settle in several states, and this is the lowest that a search found in this cell."]}, "run_times": {"this_property": ["r²SCAN+U single point with electric field gradients (9 atoms, 288 k-points, spin-polarised): 43 s on 16 vCPUs (Intel Xeon).", "r²SCAN+U single point (9 atoms, 288 k-points, spin-polarised): 39 s on 16 vCPUs (Intel Xeon).", "Together these used 22 vCPU-minutes."]}}